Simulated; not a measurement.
{"formula": "Ag7Au2", "space_group": "P-31m", "property": "optical response and colour of a metal", "method": {"name": "r²SCAN", "program": "dft", "known_error": "In our tests on 21 metals, its reflectance near 633 nm missed the measured one by 4 percentage points in the median, but by 19 to 28 in copper, TiN and AuAl₂, and in an earlier test by 38 in VN."}, "notes": ["The spectrum is that of independent particles, without local fields or spin–orbit coupling. The free electrons' damping isn't calculated, but taken as 0.1 eV. The transitions between bands are smeared by 0.1 eV, and their lifetimes, which would smooth peaks and dips, are left out.", "A reflectance is a flat surface's at normal incidence, and the colour is that of its mirror reflection in daylight. They and ε are means over polarisations. The film is free-standing and has that mean ε, and the sunlight is AM1.5G. The sphere is far smaller than the wavelength, and a value for a range is a mean over photon energy.", "r²SCAN puts the filled d bands of Ag and Au too high, so any transitions from them begin too low, in a true metal by some tenths of an eV.", "The lowest plasmon is taken as the first energy at which ε₁ rises through zero with an ε₂ under 2, or under 5 if that zero is sharp."], "structure": {"cell": {"a": 5.027, "c": 7.122}, "sites": [["Ag", "1a", 0, 0, 0], ["Ag", "6k", 0.3336, 0, 0.3348], ["Au", "2c", "1/3", "2/3", 0]], "relaxed_in": "r²SCAN", "starting_structure": "a calculated one from the Alexandria database"}, "values": {"unscreened_plasma_energy_of_free_electrons_eV": 8.15, "least_unscreened_plasma_energy_over_polarisations_eV": 7.73, "polarisation_of_plasmon_and_onset": "none, as they are those of the mean ε", "lowest_plasmon_eV": null, "interband_onset_eV": null, "reflectance_percent": {"450 nm": 74, "550 nm": 94, "633 nm": 95, "650 nm": 95}, "permittivity_at_633_nm": {"ε1": -17, "ε2": 1.8}, "interband_ε2": {"0.5 eV": 61, "0.75 eV": 19, "1 eV": 7.2, "1.25 eV": 3.5, "1.5 eV": 2.0, "2 eV": 0.85, "3 eV": 2.2, "5 eV": 4.4}, "plasmonic_quality_−ε1/ε2_at_633_nm": 9.3, "colour_CIELAB": {"L*": 97, "a*": -6, "b*": 16, "C*": 17}, "sunlight_absorbed_by_an_opaque_piece_percent": 11, "daylight_through_a_10_nm_film_percent": 61, "width_of_hyperbolic_range_eV": 0.0, "absorption_of_a_small_sphere_in_water_um2_per_um3": {"400 to 700 nm": 50, "700 to 1350 nm": 0.59}, "mean_interband_ε2_from_800_to_2500_nm": 14}, "ground_state": {"method": "r²SCAN", "program": "dft", "energy_above_hull_meV_per_atom": 14, "magnetic_order": "none"}, "notes_on_the_results": {"notes": ["The free electrons' plasma energy is 8.15 eV (8.3 across c and 7.7 along c). The mean ε₁ first rises through zero at 3.19 eV, but with an ε₂ of 3.6 that is too damped to count as a plasmon. With such a loss a zero counts only if its width is under a fifth of its energy, and this one's width is 1.57 eV. The mean ε has no plasmon up to 23 eV.", "Up to 8 eV, the mean ε₂ of the transitions between bands has a local peak of 6.0 at 3.7 eV. It is already over 1 at 0.3 eV, the lowest energy that is looked at, so no onset is given. But it falls under 1 higher up. Counting only energies below 5 eV, it stays there longest from 1.90 eV, and that stretch ends at 2.65 eV.", "Between 0.5 and 5 eV, a small sphere of it in water absorbs with its most prominent peak at 2.76 eV, where its cross-section for each volume is 197 μm² per μm³ and ε is −3.6 + 1.3i. The sphere's plasmon needs ε₁ near −3.5 and a small ε₂.", "From 3.54 eV to 3.66 eV, ε₁ is negative for one polarisation and positive for another, and that is the widest of several such stretches. But to count as hyperbolic it has to be larger in size than ε₂ in both, and no such range is 0.05 eV wide. Within that stretch it comes nearest at 3.61 eV, where ε is 0.30 + 6.0i across c and −0.26 + 6.0i along c."]}, "run_times": {"this_property": ["r²SCAN single point with independent-particle optics (9 atoms, 384 k-points, 134 bands, k·p interpolation between the k-points): 86 s on 4 vCPUs (AMD EPYC)."]}}